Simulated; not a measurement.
{"formula": "Ba10Bi4O3", "space_group": "I4/mmm", "property": "surface energy and work function", "of": {"face": "(1 0 3)", "terminations": ["Ba, with BaO at 0.44 Å beneath it as cut", "BaO, with Ba at 0.25 Å beneath it as cut"]}, "method": {"name": "r²SCAN+rVV10 on a slab", "program": "dft", "known_error": "In our r²SCAN tests, work functions were 0.2 eV too low on average and up to 0.7 (37 faces of 16 crystals), and five elements' mean surface energies within 21% of measurement; compounds' are untested."}, "notes": ["The surface stress is rough: in our test on one face of a metal, it went from 0.8 to 1.9 N/m with the mesh and the thickness.", "The cut breaks 13.9 Ba–Bi (3.63 to 3.85 Å) and 4.3 Ba–O (2.69 to 3.02 Å) bonds per nm², for the two new faces together.", "The slab's two sides differ, so its energy and stress are their means, and any pair of numbers is in the order of the terminations.", "The slab is bare and stoichiometric. A learned potential (PET-OMat) chose its cut and starting positions, from which r²SCAN+rVV10 relaxed it, with its middle held. A reconstruction may have been missed, and no other thickness was tried.", "The values leave out spin–orbit coupling."], "caution": "Some of these results are doubtful; see the notes after them.", "structure": {"cell": {"a": 5.371, "c": 39.875}, "sites": [["Ba", "4c", 0, 0.5, 0], ["Ba", "4e", 0, 0, 0.0681], ["Ba", "4e", 0, 0, 0.2129], ["Ba", "8g", 0, 0.5, 0.137], ["Bi", "4e", 0, 0, 0.3016], ["Bi", "4e", 0, 0, 0.4321], ["O", "2a", 0, 0, 0], ["O", "4e", 0, 0, 0.1371]], "relaxed_in": "r²SCAN+rVV10", "starting_structure": "a calculated one from the Alexandria database", "slab": {"atoms": 51, "thickness_A": 14.9, "surface_cell": {"a": 5.37, "b": 21.67, "gamma": 97.1}}}, "values": {"mean_surface_energy_J_per_m2": 0.56, "work_function_eV": [2.14, 2.26], "mean_tensile_surface_stress_averaged_over_directions_N_per_m": 0.4, "outer_atoms_move_out_from_slab_middle_A": [{"Ba": 0.02}, {"O": -0.24, "Ba": 0.2}]}, "ground_state": {"method": "r²SCAN+rVV10", "program": "dft", "energy_above_hull_meV_per_atom": 20, "magnetic_order": "none"}, "notes_on_the_results": {"notes": ["Those differ slightly, which adds to the error of any difference between the runs, and can by itself fail a check.", "Another cut of this face gives 0.56 J/m²."]}, "run_times": {"this_property": ["The learned potential PET-OMat, first guess at the structure, which DFT may not use (17 atoms): 10 s on 4 vCPUs (AMD EPYC).", "The learned potential PET-OMat, screening and relaxations of candidate slabs, 4 runs: from 3.2 min (at most 112 atoms, 1 face) to 7.6 min (at most 112 atoms, 12 faces) on 16 vCPUs (AMD EPYC), summing to 19 min.", "r²SCAN+rVV10 relaxation in a fixed cell (17 atoms, 49 k-points, cell with vacuum, 7 steps): 2.5 min on 16 vCPUs (AMD EPYC).", "r²SCAN+rVV10 single point (17 atoms, 121 k-points, cell with vacuum): 45 s on 16 vCPUs (AMD EPYC).", "r²SCAN+rVV10 single point, 11 runs: from 28 s (17 atoms, 121 k-points, cell with vacuum) to 5.5 min (68 atoms, 22 k-points, cell with vacuum) on 16 vCPUs (AMD EPYC), summing to 25 min.", "r²SCAN+rVV10 relaxation in a fixed cell, 6 runs (cell with vacuum): from 24 s (17 atoms, 49 k-points, 5 steps) to 12 min (102 atoms, 8 k-points, 10 steps) on 16 vCPUs (AMD EPYC), summing to 23 min.", "Together these used 19 vCPU-hours.", "These runs were for 7 cuts of its faces together."]}}